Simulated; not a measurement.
{"formula": "OsAs2", "space_group": "Pnnm", "property": "the band gap in LAK, TASK, mTASK or HLE17, semilocal stand-ins for a hybrid", "method": {"name": "a meta-GGA made for gaps, starting from the crystal as relaxed in r²SCAN", "program": "VASP 6.6.1", "settings": {"functional": "LAK"}, "run_in": "LAK", "in_general": "Each meta-GGA is self-consistent on the ground state's structure and magnetic order, without spin–orbit coupling. In our tests against measured gaps, mean errors for s–p semiconductors and wide-gap insulators were: TASK +0.1 and −0.5 eV, mTASK +0.4 and +0.5, LAK −0.2 and −2.4, HLE17 −0.3 and −1.7, and r²SCAN −0.6 and −2.5. All were low for oxides with empty d shells, and TASK averaged −0.7 in oxides and fluorides. VASP gives the levels, and our own scripts find the band edges. Any check in GPAW calls Libxc through a wrapper of our own for LAK and HLE17, and makes some of its PAW files afresh."}, "values": {"band_gap_in_LAK_in_eV": 0.95, "excess_of_the_least_direct_gap_over_the_band_gap_in_LAK_in_eV": 0.28}, "structure": {"cell": {"a": 5.42, "b": 6.208, "c": 3.041}, "sites": [["Os", "2a", 0, 0, 0], ["As", "4g", 0.171, 0.3664, 0]], "relaxed_in": "r²SCAN", "starting_structure": "a measured one from the Crystallography Open Database"}, "notes_on_the_results": {"notes": ["Band gap in LAK, by VASP, on the structure that r²SCAN gave: 0.95 eV, indirect, from a point near k = (0, 0.4, 0.18) to a point near k = (0, 0, 0.2). The least direct gap is 1.23 eV, at a point near k = (0, 0.26, 0.22). Here k is in the reciprocal axes of the conventional cell.", "Band gap in r²SCAN itself, by our DFT code in the ground state: 0.80 eV, indirect, from a point near k = (0, 0.37, 0.19) to a point near k = (0, 0, 0.21)."]}, "run_times": {"this_calculation": ["VASP, LAK ground state and band-edge search (6 atoms, 168 k-points): 2.1 min on 16 vCPUs (Intel Xeon)."]}}